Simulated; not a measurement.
{"formula": "As2O3", "space_group": "P2_1/c", "property": "relaxed structure and ground state", "method": {"name": "r²SCAN0", "program": "dft", "in_general": "The crystal is relaxed with density functional theory in a plane-wave PAW code, using r²SCAN0, a hybrid of r²SCAN with a quarter of exact exchange, with spin. DFT starts from a learned potential's guess (PET-MAD or PET-OMat) where that lies near the starting structure, and from the starting structure too where the guess goes far. A few collinear magnetic orders are tried wherever a moment survives, and the relaxation keeps the starting symmetry unless such an order lowers it. All this is at 0 K, for perfectly ordered crystals, without zero-point energy, spin–orbit coupling, a Hubbard U or long-range dispersion forces. Here r²SCAN relaxes each crystal first and searches its magnetic orders. r²SCAN0 then relaxes it again on a coarser k-mesh, and its energy is corrected to the usual mesh by the change that r²SCAN shows between the two. In HSE06, where we tested it, that leaves an error of about 2 meV per atom in an insulator, and up to 20 in a metal. Where both functionals give a crystal no moments and a gap of over 0.15 eV, and r²SCAN shows that the coarser mesh displaces its structure, that is corrected in the same way."}, "values": {"volume_Å3_per_atom": 16.22, "density_g_per_cm3": 4.05, "formation_energy_eV_per_atom": -1.258, "band_gap_eV": 6.2, "least_direct_gap_eV": 6.49, "magnetic_order": "none"}, "structure": {"cell": {"a": 4.566, "b": 13.236, "c": 6.8, "beta": 127.9}, "sites": [["As", "4e", 0.1573, 0.152, 0.1498], ["As", "4e", 0.2945, 0.1049, 0.7529], ["O", "4e", -0.0213, 0.6076, 0.6437], ["O", "4e", 0.1529, 0.2182, 0.5825], ["O", "4e", 0.3034, 0.6443, 0.4508]], "relaxed_in": "r²SCAN0", "starting_structure": "a measured one from the Crystallography Open Database", "before_relaxation": {"space_group": "P2_1/c", "cell": {"a": 4.53, "b": 12.99, "c": 6.698, "beta": 128.56}, "sites": [["As", "4e", 0.1459, 0.1496, 0.1416], ["As", "4e", 0.2846, 0.1017, 0.7423], ["O", "4e", 0.01, 0.6025, 0.6613], ["O", "4e", 0.1271, 0.219, 0.5647], ["O", "4e", 0.3156, 0.6381, 0.4608]]}}, "measured": ["Measured at an unlisted temperature: a = 4.530 Å, b = 12.990 Å, c = 6.698 Å and β = 128.56° (Pertlik, Monatshefte für Chemie - Chemical Monthly, 1978; COD 9009693). The relaxed volume is 5.2% larger. In the measured cell, the relaxed fractional coordinates put every atom within 0.14 Å of its measured place."], "notes_on_the_results": {"notes": ["Relaxed As₂O₃: space group P2_1/c, 20 atoms in the primitive cell, 16.22 Å³ per atom, 4.05 g/cm³", "Neighbours: As1 has 3 O (2 at 1.77 and 1 at 1.79 Å) [AsO₃ trigonal pyramid]. As2 has 3 O (1 at 1.76, 1 at 1.77 and 1 at 1.78 Å) [AsO₃ trigonal pyramid]. O1 has 2 As at 1.77 and 1.79 Å (127° apart). O2 has 2 As at 1.76 and 1.77 Å (136° apart). O3 has 2 As at 1.77 and 1.78 Å (128° apart).", "The strongest bonds, judged by their lengths, form layers, and the shortest contact between those is O–O at 3.49 Å.", "Formation energy: −1.258 eV per atom, from grey As (space group R-3m) and O₂ molecules.", "Magnetism: no moments.", "r²SCAN had relaxed the crystal to 16.30 Å³ per atom.", "Band gap (r²SCAN0): 6.20 eV, indirect, from a point near k = (0.06, 0, 0.06) to a point near k = (0.36, 0, −0.63). The least direct gap is 6.49 eV, at a point near k = (0.3, 0, −0.61). On this structure r²SCAN's gap is 4.42 eV, and its least direct gap is 4.65 eV. Here k is in the reciprocal axes of the conventional cell."]}, "run_times": {"this_calculation": ["r²SCAN single point, 2 runs (20 atoms): 6 s (12 k-points) and 48 s (30 k-points, spin-polarised) on 4 vCPUs (AMD EPYC).", "r²SCAN single point (20 atoms, 112 k-points): 8 s on 16 vCPUs (AMD EPYC).", "r²SCAN relaxation, 2 runs (20 atoms): 13 s (112 k-points, 2 steps) and 46 s (30 k-points, 9 steps) on 16 vCPUs (AMD EPYC).", "r²SCAN0 relaxation (20 atoms, 12 k-points, 9 steps): 7.8 min on 16 vCPUs (AMD EPYC).", "r²SCAN single point with band energies, 2 runs (20 atoms, 30 k-points): 8 s (bands at 31 k-points) and 11 s (bands at 81 k-points) on 16 vCPUs (AMD EPYC).", "r²SCAN single point with band energies (20 atoms, 30 k-points, bands at 20 k-points): 17 s on 4 vCPUs (AMD EPYC).", "r²SCAN0 single point with band energies (20 atoms, 16 k-points, bands at 5 k-points): 56 s on 16 vCPUs (AMD EPYC).", "Together these used 2.8 vCPU-hours."]}}